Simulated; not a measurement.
{"formula": "BaCaSi", "space_group": "Pnma", "property": "elastic stiffness", "method": {"name": "r²SCAN, from the stresses under strains of about 1% with the atoms relaxed, at 0 K", "program": "dft", "known_error": "In our tests of r²SCAN on semiconductors and insulators without moments, the bulk modulus was typically 6% from the measured one (167 crystals), and the shear modulus 4%, mostly too high (57)."}, "notes": ["The constants are the independent ones, in Voigt's notation, with x along a and y in the plane of a and b.", "The first three moduli are a polycrystal's, as Hill's means of Reuss's and Voigt's bounds, and they give the sound speeds and the Debye temperature. The hydrostatic bulk modulus is a single crystal's, in the limit of zero pressure. The minimum conductivity is Cahill's estimate of what vibrations alone would carry in the same solid fully disordered, at high temperature, and isn't the crystal's.", "An elastically stable crystal can still have unstable vibrations."], "caution": "The crystal's structure or ground state is in some doubt; see the notes after the results.", "structure": {"cell": {"a": 8.569, "b": 5.076, "c": 9.125}, "sites": [["Ba", "4c", 0.0273, 0.25, 0.1768], ["Ca", "4c", 0.1418, 0.25, 0.5754], ["Si", "4c", 0.2825, 0.25, 0.8927]], "relaxed_in": "r²SCAN", "starting_structure": "a calculated one from the Materials Project"}, "values": {"bulk_modulus_GPa": 33.2, "shear_modulus_GPa": 20.3, "young_modulus_GPa": 50.6, "poisson_ratio": 0.25, "elastically_stable": true, "elastic_constants_GPa": {"C11": 60.3, "C12": 15.8, "C13": 23.7, "C22": 62.9, "C23": 24.9, "C33": 47.7, "C44": 27.3, "C55": 18.7, "C66": 23.8}, "density_g_per_cm3": 3.44, "hydrostatic_bulk_modulus_GPa": 33.2, "bulk_modulus_bounds_GPa": [33.2, 33.3], "shear_modulus_bounds_GPa": [19.6, 21.1], "universal_anisotropy_index": 0.38, "bulk_over_shear_modulus": 1.63, "young_moduli_along_x_y_z_GPa": [48.3, 49.7, 32.4], "linear_compressibilities_along_x_y_z_per_TPa": [9.74, 8.91, 11.5], "longitudinal_sound_speed_km_per_s": 4.19, "transverse_sound_speed_km_per_s": 2.43, "mean_sound_speed_km_per_s": 2.7, "debye_temperature_K": 250, "minimum_lattice_thermal_conductivity_W_per_m_K": 0.49}, "ground_state": {"method": "r²SCAN", "program": "dft", "energy_above_hull_meV_per_atom": 0, "magnetic_order": "none"}, "notes_on_the_results": {"notes": ["The remaining notes are on the crystal's structure and ground state.", "In r²SCAN, a gap as narrow as this crystal's is often half the real one, or less."]}, "run_times": {"this_property": ["r²SCAN relaxation in a fixed cell for the elastic constants, 6 runs (12 atoms, 588 k-points, 4 steps): 56 to 89 s each on 16 vCPUs, summing to 7.5 min."]}}